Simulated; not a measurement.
{"formula": "SrCaCdAsP", "space_group": "Cmc2_1", "property": "effective masses", "method": {"name": "r²SCAN+rVV10 without spin–orbit coupling or phonons, as the bare bands' conductivity masses, averaged over each edge's carriers at 300 K", "program": "The DFT code and BoltzTraP2 26.3.1", "known_error": "In our tests against HSE06 with spin–orbit coupling, r²SCAN's mean masses were 8% off for the electrons of 12 semiconductors and 13% off for the holes of nine, which were mostly too light."}, "notes": ["A carrier's mass is the harmonic mean over directions.", "The distance to the next band is the least at one k-point, among the states within 0.1 eV of the edge.", "Coordinates of k are in the reciprocal axes of the conventional cell.", "The remaining notes are on the crystal's structure and ground state.", "The gap in r²SCAN+rVV10 is typically 20 to 30% too narrow, by our tests."], "structure": {"cell": {"a": 4.319, "b": 17.056, "c": 6.889}, "sites": [["Sr", "4a", 0, 0.1953, 0], ["Ca", "4a", 0, 0.0265, 0.3056], ["Cd", "4a", 0, 0.4032, 0.1415], ["As", "4a", 0, 0.1739, 0.5233], ["P", "4a", 0, 0.4427, 0.5174]], "relaxed_in": "r²SCAN+rVV10", "starting_structure": "a calculated one from the Open Quantum Materials Database"}, "values": {"electron_mass_mₑ": 0.38, "electron_masses_by_direction_mₑ": {"along a": 0.18, "along c": 0.81, "along b": 1.1}, "electron_density_of_states_mass_mₑ": 0.58, "effective_density_of_conduction_states_at_300_K_per_cm3": 1.1e+19, "conduction_bottom_at": "zone-boundary point k = (0, 1, 0)", "distance_to_the_next_conduction_band_eV": 0.28, "hole_mass_mₑ": 0.5, "hole_masses_by_direction_mₑ": {"along a": 0.41, "along c": 0.52, "along b": 0.6}, "hole_density_of_states_mass_mₑ": 0.65, "effective_density_of_valence_states_at_300_K_per_cm3": 1.3e+19, "valence_top_at": "Γ", "distance_to_the_next_valence_band_eV": 0.0}, "ground_state": {"method": "r²SCAN+rVV10", "program": "dft", "energy_above_hull_meV_per_atom": 1, "magnetic_order": "none"}, "run_times": {"this_property": ["r²SCAN+rVV10 single point with band energies (10 atoms, 48 k-points, bands at 42 k-points): 19 s on 4 vCPUs (AMD EPYC).", "r²SCAN+rVV10 single point with band energies, 5 runs (10 atoms, 48 k-points): from 11 s (bands at 253 k-points) to 19 s (bands at 320 k-points) on 16 vCPUs (AMD EPYC), summing to 75 s.", "BoltzTraP2, band interpolation and Boltzmann transport (10 atoms, 5 bands, 647 irreducible k-points): 14 s on 4 vCPUs (AMD EPYC).", "Together these used 22 vCPU-minutes."]}}